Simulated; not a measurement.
{"material": "Al0.83Sc0.17N with La on 12.5% of the cation sites, stress-free", "series": ["Wurtzites with 6 La on cation sites, in a cell of 48 formula units, stress-free: the host changes", "Al0.83Sc0.17N with 6 X on cation sites, in a cell of 48 formula units, stress-free: the element X changes", "Al0.83Sc0.17N with n La on cation sites, in a cell of 48 formula units, stress-free: the number n changes"], "method": "Plane-wave PAW DFT in our DFT code, with static nuclei, in a neutral periodic cell of 48 formula units, Al34Sc8La6N48. Structures were searched with the learned potential PET-MAD, which also proposed the steps, and relaxed on r²SCAN+rVV10's forces at the k-point (¼, ¼, ¼). Values in r²SCAN, PBEsol and LDA are each relaxed again in that functional, on its own lattice, and HSE06's are single points on the r²SCAN+rVV10 structures. Energies, gaps and charges are taken on four k-points that include Γ, after a search for lower electronic states, which also tries spin in the main method, and in the others if the gap is narrow. A gap is between the last filled and the first empty level there, a defect's included. The smooth cutoff is centred at 570 eV, or 510 eV in HSE06. The cell's size and c/a are free, and it keeps its hexagonal or cubic shape. The cations are in one fixed quasi-random arrangement. Coordinations are Hoppe's effective ones, with their weighted bond lengths. The layered structure is the wurtzite's own cell, relaxed with each column's mean buckling held at zero, so it needn't be a minimum. Rock salt and zinc blende have a quasi-random arrangement of their own. Two cells' levels are lined up by the mean electrostatic potential at their N atoms. There is no vibrational, surface or interface energy.", "known_errors": ["The checks against measurements give mean differences, for r²SCAN+rVV10 unless another method is named. Our marks were set beforehand. A value's is in brackets, and changes between compositions or stresses have to be within 50% of their size, with 80% going the right way.", "The lattice constant a, against AlScN and GaScN films: 0.8% off on 13 values (mark 1%); the changes are 31% off; 9 of 9 go the right way. This met our marks.", "The ratio c/a, against AlScN, AlBN, GaScN and ZnMgO films: 0.9% off on 20 values (mark 1.5%); the changes are 33% off; 12 of 12 go the right way. This met our marks.", "The HSE06 gap, against AlScN, AlBN, AlYN and ZnMgO films: 12% off on 13 values (mark 10%); the changes are 39% off; 7 of 8 go the right way. This missed our marks.", "The dopant's share past which rock salt is lower than wurtzite, against where it first appears in films: 33% off on 4 values (mark 25%). This missed our marks. It's 49% against 35 to 40% in AlScN, 37% against 58% in ZnMgO, and 19% against 30% in AlCrN.", "Other dopants weren't checked, nor the effects of vacancies or strain.", "VASP's r²SCAN+rVV10 differs by 1% on 7 energies (of 339 meV per formula unit on average).", "In undoped crystals, on 33 energies (of 350 meV per formula unit on average), the differences from the RPA are 3% for r²SCAN+rVV10, 5% for r²SCAN, 9% for PBEsol, 6% for LDA and 4% for HSE06.", "A doped cell's stress-free phases are searched twice, the second time harder. So a lower form may remain.", "Another quasi-random arrangement of the dopants changed 36 energies between phases by 5% on average, and 27 meV per formula unit at most."], "energy_over_the_wurtzite_phase_meV_per_formula_unit": {"layered hexagonal (held flat)": {"r²SCAN+rVV10": 196.3, "r²SCAN": 204.4, "PBEsol": 150.9, "LDA": 147.5, "HSE06": 193.5, "methods_agree_on_the_sign": "yes"}, "zinc blende": {"r²SCAN+rVV10": 70.3, "r²SCAN": 70.4, "PBEsol": 69.3, "LDA": 69.9, "HSE06": 76.8, "methods_agree_on_the_sign": "yes"}}, "lowest_of_these": {"r²SCAN+rVV10": "wurtzite", "r²SCAN": "wurtzite", "PBEsol": "wurtzite", "LDA": "wurtzite", "HSE06": "wurtzite"}, "changes": {"from": "AlN with Sc on 16.7% of the cation sites, stress-free", "the layered hexagonal (held flat) phase's energy over the wurtzite phase's, in meV per formula unit": {"r²SCAN+rVV10": 53.6, "r²SCAN": 51.1, "PBEsol": 45.6, "LDA": 49.5, "HSE06": 52.9, "methods_agree_on_the_sign": "yes"}, "the zinc blende phase's energy over the wurtzite phase's, in meV per formula unit": {"r²SCAN+rVV10": -5.8, "r²SCAN": -5.4, "PBEsol": -1.4, "LDA": -2.7, "HSE06": -3.5, "methods_agree_on_the_sign": "too close to tell"}, "the wurtzite phase's gap, in eV": {"r²SCAN+rVV10": -1.61, "r²SCAN": -1.6, "PBEsol": -1.53, "LDA": -1.48, "HSE06": -1.7, "methods_agree_on_the_sign": "yes"}, "the wurtzite phase's last filled and first empty levels, in eV": {"HSE06": [0.8, -0.91]}}, "phases": {"wurtzite": {"search": "PET-MAD relaxed 51 starts, of which 51 kept this phase, and r²SCAN+rVV10 refined 2.", "r²SCAN+rVV10": {"a_A": 3.295, "c_A": 5.132, "c_over_a": 1.557, "mean_u": 0.3902, "least_and_most_buckling_of_a_column_A": [0.31, 0.71], "volume_per_cation_site_A3": 24.13, "by_element": {"Al": {"coordination": 3.9, "bond_A": 1.918, "bader_charge_e": 2.48}, "La": {"coordination": 4.1, "bond_A": 2.333, "bader_charge_e": 1.8}, "Sc": {"coordination": 3.9, "bond_A": 2.088, "bader_charge_e": 1.88}, "N": {"coordination": 3.5, "bond_A": 1.947, "bader_charge_e": -2.3}}}, "r²SCAN": {"a_A": 3.3, "c_A": 5.144}, "PBEsol": {"a_A": 3.3, "c_A": 5.118}, "LDA": {"a_A": 3.274, "c_A": 5.073}, "gap_eV": {"r²SCAN+rVV10": 2.65, "r²SCAN": 2.68, "PBEsol": 2.21, "LDA": 2.25, "HSE06": 3.46}}, "layered hexagonal (held flat)": {"r²SCAN+rVV10": {"a_A": 3.511, "c_A": 4.36, "c_over_a": 1.242, "mean_u": 0.5, "least_and_most_buckling_of_a_column_A": [0.0, 0.0], "volume_per_cation_site_A3": 23.27, "by_element": {"Al": {"coordination": 4.3, "bond_A": 1.968, "bader_charge_e": 2.5}, "La": {"coordination": 4.8, "bond_A": 2.363, "bader_charge_e": 1.78}, "Sc": {"coordination": 4.7, "bond_A": 2.119, "bader_charge_e": 1.88}, "N": {"coordination": 4.0, "bond_A": 2.002, "bader_charge_e": -2.3}}}, "r²SCAN": {"a_A": 3.518, "c_A": 4.368}, "PBEsol": {"a_A": 3.517, "c_A": 4.335}, "LDA": {"a_A": 3.492, "c_A": 4.29}, "gap_eV": {"r²SCAN+rVV10": 1.95, "r²SCAN": 1.99, "PBEsol": 1.66, "LDA": 1.63, "HSE06": 2.68}, "last_filled_and_first_empty_levels'_shifts_from_the_wurtzite_phase_eV": {"HSE06": [0.44, -0.34]}}, "rock salt": {"search": "PET-MAD relaxed 67 starts, of which 50 kept this phase, and r²SCAN+rVV10 refined 6.", "not_found": "In r²SCAN+rVV10 it distorted past our own limit of 0.40 Å rms. It ended 0.46 Å rms from that lattice's sites. That end lies at +285.6 meV per formula unit from the wurtzite phase."}, "zinc blende": {"search": "PET-MAD relaxed 51 starts, of which 51 kept this phase, and r²SCAN+rVV10 refined 2.", "r²SCAN+rVV10": {"a_A": 4.59, "volume_per_cation_site_A3": 24.17, "by_element": {"Al": {"coordination": 3.9, "bond_A": 1.918, "bader_charge_e": 2.48}, "Sc": {"coordination": 4.0, "bond_A": 2.08, "bader_charge_e": 1.86}, "La": {"coordination": 4.0, "bond_A": 2.335, "bader_charge_e": 1.78}, "N": {"coordination": 3.5, "bond_A": 1.949, "bader_charge_e": -2.29}}}, "r²SCAN": {"a_A": 4.598}, "PBEsol": {"a_A": 4.591}, "LDA": {"a_A": 4.553}, "gap_eV": {"r²SCAN+rVV10": 2.54, "r²SCAN": 2.57, "PBEsol": 2.11, "LDA": 2.13, "HSE06": 3.38}, "last_filled_and_first_empty_levels'_shifts_from_the_wurtzite_phase_eV": {"HSE06": [-0.2, -0.28]}}}, "r²SCAN+rVV10_structure_of_the_wurtzite_phase": {"cell_A": [[9.886, 0.0, 0.0], [0.0, 11.415, 0.0], [0.0, 0.0, 10.263]], "fractional_positions": {"Al": "0.0067 0.9979 0.0044; 0.1690 0.2368 0.0187; 0.9950 0.1552 0.2482; 0.1706 0.4115 0.2339; 0.9907 0.0012 0.4969; 0.0018 0.1460 0.7584; 0.0087 0.4920 0.0219; 0.1727 0.7572 0.9938; 0.1675 0.9292 0.2485; 0.0093 0.5151 0.5030; 0.1568 0.7642 0.5135; 0.0024 0.6784 0.7662; 0.1647 0.9218 0.7530; 0.3288 0.9951 0.0034; 0.4909 0.2466 0.9959; 0.3468 0.1616 0.2433; 0.5045 0.4022 0.2631; 0.5112 0.2344 0.4997; 0.3359 0.1485 0.7610; 0.3350 0.4956 0.0237; 0.4909 0.7615 0.9987; 0.5050 0.9253 0.2490; 0.4949 0.7555 0.4998; 0.5009 0.9195 0.7489; 0.8453 0.2390 0.0053; 0.6653 0.1653 0.2497; 0.6709 0.0056 0.4967; 0.8306 0.2327 0.5011; 0.6678 0.1564 0.7468; 0.8280 0.7651 0.9849; 0.8263 0.9333 0.2442; 0.6552 0.4975 0.4953; 0.6594 0.6823 0.7657; 0.8385 0.9232 0.7617", "La": "0.1743 0.2486 0.4888; 0.1747 0.4128 0.7768; 0.9997 0.6830 0.2401; 0.8354 0.4111 0.7323; 0.6635 0.4849 0.9903; 0.8054 0.7533 0.5183", "Sc": "0.3406 0.9876 0.4912; 0.4927 0.4107 0.7217; 0.3354 0.6842 0.2437; 0.3391 0.5177 0.4692; 0.3379 0.6765 0.7406; 0.6623 0.0059 0.9931; 0.8382 0.4000 0.2625; 0.6526 0.6711 0.2327", "N": "0.0018 0.9984 0.1890; 0.1702 0.2364 0.2086; 0.9778 0.1552 0.4297; 0.1573 0.4422 0.4237; 0.9989 0.9911 0.6890; 0.1682 0.2151 0.7169; 0.0062 0.1582 0.9494; 0.1741 0.4087 0.0073; 0.0045 0.4847 0.2002; 0.1861 0.7824 0.1719; 0.0093 0.6737 0.4651; 0.1472 0.9198 0.4361; 0.0102 0.5317 0.6860; 0.1552 0.7646 0.7020; 0.0055 0.6631 0.9593; 0.1664 0.9201 0.9395; 0.3366 0.0022 0.1940; 0.5044 0.2486 0.1853; 0.3702 0.1529 0.4233; 0.5094 0.3952 0.4525; 0.3343 0.9919 0.6974; 0.4995 0.2235 0.6861; 0.3331 0.1572 0.9519; 0.4558 0.4000 0.9273; 0.3475 0.4924 0.2126; 0.4950 0.7745 0.1795; 0.3227 0.7041 0.4534; 0.5255 0.9099 0.4361; 0.3390 0.5124 0.6668; 0.5172 0.7654 0.6855; 0.3334 0.6601 0.9561; 0.4832 0.9163 0.9346; 0.6601 0.0097 0.1944; 0.8328 0.2273 0.1890; 0.6698 0.1650 0.4386; 0.8342 0.4142 0.4734; 0.6695 0.9940 0.6962; 0.8385 0.2098 0.6831; 0.6675 0.1867 0.9333; 0.8742 0.3962 0.9615; 0.6612 0.4848 0.2134; 0.8077 0.7809 0.1752; 0.6172 0.6467 0.4301; 0.8302 0.9387 0.4298; 0.6487 0.5302 0.6883; 0.8333 0.7565 0.7483; 0.6561 0.6905 0.9499; 0.8463 0.9281 0.9439"}}, "run_times": ["one phase's search with PET-MAD, and its r²SCAN+rVV10 relaxations in our DFT code, 6 runs (96 atoms): 92 to 830 s each on 8 vCPUs (AMD EPYC).", "one route's r²SCAN+rVV10 relaxations and elastic bands in our DFT code, with starts and steps from PET-MAD (96 atoms): 1,505 s on 8 vCPUs (AMD EPYC).", "r²SCAN+rVV10 single points in our DFT code, with a search for lower electronic states and Bader charges (96 atoms): 522 s on 16 vCPUs (AMD EPYC).", "the phases, bands and saddle relaxed again in r²SCAN, in our DFT code, with steps from PET-MAD (96 atoms): 471 s on 8 vCPUs (AMD EPYC).", "r²SCAN single points in our DFT code, with a search for lower electronic states (96 atoms): 138 s on 16 vCPUs (AMD EPYC).", "the phases, bands and saddle relaxed again in PBEsol, in our DFT code, with steps from PET-MAD (96 atoms): 563 s on 8 vCPUs (AMD EPYC).", "PBEsol single points in our DFT code, with a search for lower electronic states (96 atoms): 56 s on 16 vCPUs (AMD EPYC).", "the phases, bands and saddle relaxed again in LDA, in our DFT code, with steps from PET-MAD (96 atoms): 598 s on 8 vCPUs (AMD EPYC).", "LDA single points in our DFT code, with a search for lower electronic states (96 atoms): 51 s on 16 vCPUs (AMD EPYC).", "HSE06 single points in our DFT code, with a search for lower electronic states (96 atoms): 31 s on one H200."]}